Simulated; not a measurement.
{"formula": "Rb2PtCl6", "space_group": "Fm-3m", "property": "infrared spectrum", "method": {"name": "r²SCAN+rVV10, from the harmonic vibrations at Γ and the Born charges, with the response to a field in r²SCAN", "program": "dft", "known_error": "In our tests of r²SCAN on 200 measured infrared and Raman lines of 41 crystals, half of the frequencies were within 1.6% and nine in ten within 7%, soft ones worst, but no intensity was compared with a measurement."}, "notes": ["By symmetry, the optical modes are A1g + Eg + 2T2g, seen in Raman spectra alone; 3T1u, seen in infrared spectra alone; and T1g + T2u, seen in neither.", "Only a few kinds of bond are examined in naming a mode's motion, so it may also stretch others.", "The lines are at their harmonic, transverse frequencies. Stability away from Γ wasn't calculated. Intensities are areas, averaged over directions and for a mole of the formula as it's written. A relative one has the largest as 100, and is null where symmetry forbids the line. Only the main shares of the kinetic energy are given.", "The values leave out spin–orbit coupling.", "The remaining notes are on the crystal's structure and ground state.", "In our tests on compounds of Rh, Ir, Pd, Pt or Au with oxygen or a halogen, the gap in r²SCAN+rVV10 was typically 30 to 50% narrower than HSE06's, which may itself be too wide.", "With spin–orbit coupling a gap in r²SCAN+rVV10 is usually too narrow, so it needn't be nearer the real one than the gap without."], "values": {"infrared_active_lines": 3, "strongest_line_cm-1": 329, "its_intensity_km_per_mol": 330, "total_intensity_km_per_mol": 480, "highest_polar_longitudinal_frequency_cm-1": 340, "lines": [{"frequency_cm-1": 59, "symmetry": "T1g", "relative_intensity": null, "raman_active": false, "kinetic_energy": "Cl 100%", "motion": "turns PtCl₆ groups"}, {"frequency_cm-1": 66, "symmetry": "T2g", "relative_intensity": null, "raman_active": true, "kinetic_energy": "Rb 97%"}, {"frequency_cm-1": 74, "symmetry": "T1u", "relative_intensity": 43, "raman_active": false, "kinetic_energy": "Rb 69%, Pt 20%"}, {"frequency_cm-1": 151, "symmetry": "T2u", "relative_intensity": null, "raman_active": false, "kinetic_energy": "Cl 100%", "motion": "bends PtCl₆ groups"}, {"frequency_cm-1": 171, "symmetry": "T2g", "relative_intensity": null, "raman_active": true, "kinetic_energy": "Cl 97%", "motion": "bends PtCl₆ groups"}, {"frequency_cm-1": 186, "symmetry": "T1u", "relative_intensity": 3, "raman_active": false, "kinetic_energy": "Cl 81%, Pt 18%", "motion": "bends PtCl₆ groups"}, {"frequency_cm-1": 314, "symmetry": "Eg", "relative_intensity": null, "raman_active": true, "kinetic_energy": "Cl 100%", "motion": "stretches Pt–Cl antisymmetrically"}, {"frequency_cm-1": 329, "symmetry": "T1u", "relative_intensity": 100, "raman_active": false, "kinetic_energy": "Cl 71%, Pt 29%", "motion": "stretches Pt–Cl antisymmetrically"}, {"frequency_cm-1": 343, "symmetry": "A1g", "relative_intensity": null, "raman_active": true, "kinetic_energy": "Cl 100%", "motion": "stretches Pt–Cl symmetrically"}]}, "structure": {"cell": {"a": 9.824}, "sites": [["Rb", "8c", 0.25, 0.25, 0.25], ["Pt", "4a", 0, 0, 0], ["Cl", "24e", 0.2374, 0, 0]], "relaxed_in": "r²SCAN+rVV10", "starting_structure": "a measured one from the Crystallography Open Database"}, "ground_state": {"method": "r²SCAN+rVV10", "program": "dft", "energy_above_hull_meV_per_atom": 0, "magnetic_order": "none"}, "notes_on_the_results": {"notes": ["The Born charges, as means over directions and each element's atoms, are 1.24 for Rb, 1.49 for Pt and −0.66 for Cl. A line's dipole needn't follow from the mean Born charges, since their principal values run from −1.37 to −0.31 for Cl. A flat surface's strongest phonon polariton, at which the permittivity is −1, lies at 338 cm⁻¹."]}, "run_times": {"this_property": ["r²SCAN+rVV10 finite-difference Γ-point phonons with their ground state (9 atoms, 4×4×4 k-mesh): 14 s on 16 vCPUs (AMD EPYC).", "r²SCAN DFPT permittivity and Born charges with their ground state (9 atoms, 4×4×4 k-mesh, further k-points of its own for the field's response): 17 s on 4 vCPUs (AMD EPYC).", "Together these used 4.9 vCPU-minutes."]}}